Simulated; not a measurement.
{"formula": "CsSmGeSe4", "space_group": "P2_12_12_1", "property": "relaxed structure and ground state", "method": {"name": "BEEF-vdW", "program": "VASP 6.6.1", "in_general": "The crystal is relaxed with density functional theory in VASP, a plane-wave PAW code, using BEEF-vdW, a nonlocal van der Waals functional that was trained on molecules, solids and surfaces, with spin. DFT starts from a learned potential's guess (PET-MAD or PET-OMat) where that lies near the starting structure, and from the starting structure too where the guess goes far. A few collinear magnetic orders are tried wherever a moment survives, and the relaxation keeps the starting symmetry unless such an order lowers it. All this is at 0 K, for perfectly ordered crystals, without zero-point energy, spin–orbit coupling or a Hubbard U. VASP gives the energies, forces and stresses, and our own optimiser moves the atoms and the cell, with the stress corrected for the finite cutoff.", "caveats": ["Sm's empty 4f level may really lie below the conduction band, and narrow the gap.", "Holding 4f in the core can leave false steps in formation energy against La and Lu, which keep it in the valence. We haven't measured them in BEEF-vdW. A frozen 4f shell overstates the lanthanides' contraction. In our r²SCAN tests against measured cells, insulators' volumes were typically 2% too large with Pr or Nd and 1 to 2% too small with Dy to Tm, against 0.5% too large with Y, La or Lu.", "Our PAW files hold the 4f electrons of Sm in the core, as those of a trivalent ion, so its 4f moments and levels are left out unless a method treats that shell by name."]}, "notes": ["Sm is calculated as trivalent, with its 4f electrons held in the core, so their moment and levels are left out."], "values": {"volume_Å3_per_atom": 33.57, "density_g_per_cm3": 4.75, "formation_energy_eV_per_atom": -1.187, "band_gap_eV": 1.71, "least_direct_gap_eV": 1.71, "magnetic_order_without_4f_moments": "none"}, "structure": {"cell": {"a": 6.872, "b": 7.237, "c": 18.898}, "sites": [["Cs", "4a", 0.0049, 0.0062, 0.0312], ["Sm", "4a", 0.2072, 0.5178, 0.7271], ["Ge", "4a", 0.2114, 0.0176, 0.3334], ["Se", "4a", 0.0533, 0.7428, 0.8538], ["Se", "4a", 0.0627, 0.5135, 0.0908], ["Se", "4a", 0.0945, 0.2563, 0.8464], ["Se", "4a", 0.0986, 0.0876, 0.217]], "relaxed_in": "BEEF-vdW", "starting_structure": "a measured one from the Crystallography Open Database", "before_relaxation": {"space_group": "P2_12_12_1", "cell": {"a": 6.707, "b": 7.067, "c": 18.334}, "sites": [["Cs", "4a", 0.007, 0.0073, 0.0307], ["Sm", "4a", 0.2068, 0.5184, 0.7265], ["Ge", "4a", 0.2108, 0.0177, 0.3356], ["Se", "4a", 0.0556, 0.7395, 0.8564], ["Se", "4a", 0.0641, 0.5145, 0.0879], ["Se", "4a", 0.0958, 0.2576, 0.8492], ["Se", "4a", 0.1034, 0.0794, 0.2161]]}}, "measured": ["Measured at 298 K: a = 6.707 Å, b = 7.067 Å and c = 18.334 Å (Martin and Dorhout, Inorganic Chemistry, 2003; COD 4310304). The relaxed volume is 8.2% larger. In the measured cell, the relaxed fractional coordinates put every atom within 0.07 Å of its measured place."], "notes_on_the_results": {"notes": ["Relaxed CsSmGeSe₄: space group P2_12_12_1, 28 atoms in the primitive cell, 33.57 Å³ per atom, 4.75 g/cm³", "Neighbours: Cs has 9 Se at 3.62 to 4.48 Å and 1 Ge at 4.22 Å [1 more Se at 4.71 Å]. Sm has 7 Se at 2.99 to 3.16 Å. Ge has 4 Se (1 at 2.37, 1 at 2.39 and 2 at 2.40 Å) [GeSe₄ tetrahedron, angles 102 to 117°]. Se1 and Se3 have 1 Ge at 2.40 Å, 2 Sm at 3.03 to 3.08 Å and 2 Cs at 3.87 to 4.20 Å. Se2 has 1 Ge at 2.37 Å, 1 Sm at 3.03 Å and 4 Cs (3 at 3.76 to 3.86 and 1 at 4.48 Å). Se4 has 1 Ge at 2.39 Å, 2 Sm at 2.99 and 3.16 Å and 1 Cs at 3.62 Å. The shortest Sm–Ge distance is 3.60 Å.", "DFT ends in this structure both from the starting structure and from a learned potential's guess.", "Formation energy: −1.187 eV per atom, from bcc Cs (space group Im-3m), rhombohedral Sm (space group R-3m), Ge (space group Fd-3m) and trigonal Se (space group P3_121).", "Holding 4f in the core can leave false steps in formation energy against La and Lu, which keep it in the valence. We haven't measured them in BEEF-vdW. A frozen 4f shell overstates the lanthanides' contraction. In our r²SCAN tests against measured cells, insulators' volumes were typically 2% too large with Pr or Nd and 1 to 2% too small with Dy to Tm, against 0.5% too large with Y, La or Lu. Sm's empty 4f level may really lie below the conduction band, and narrow the gap.", "Magnetism: no moments survive from a start with parallel spins. Sm's 4f moment is left out, since its 4f electrons are held in the core.", "Band gap (BEEF-vdW): 1.71 eV, direct, at Γ."]}, "run_times": {"this_calculation": ["The learned potential PET-OMat, first guess at the structure, which DFT may not use (28 atoms): 8 s on 4 vCPUs (AMD EPYC).", "VASP, BEEF-vdW single point, 3 runs (28 atoms): from 93 s (9 k-points, spin-polarised, light settings) to 7.3 min (24 k-points) on 32 vCPUs (Intel Xeon), summing to 11 min.", "The learned potential PET-OMat, finite-difference Hessian to precondition DFT's relaxation, 2 runs (28 atoms): 9 to 15 s each on 4 vCPUs.", "VASP, BEEF-vdW relaxation, 2 runs (28 atoms, 9 k-points, 4 steps): 8.6 to 10 min each on 32 vCPUs (AMD EPYC).", "VASP, BEEF-vdW single point with band energies (28 atoms, 12 k-points, bands at 37 k-points): 9.2 min on 32 vCPUs (AMD EPYC).", "Together these used 21 vCPU-hours."]}}